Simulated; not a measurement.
{"formula": "BaCaCuSi3", "space_group": "Fmmm", "property": "relaxed structure and formation energy", "method": {"name": "r²SCAN", "program": "dft", "known_error": "On alloys and other crystals with few anions or none in our tests, it missed measured formation enthalpies by 0.05 eV per atom and volumes by 1.5% on average. Its competing phases and elements may have used any of our builds. Put on one zero, their energies agreed within 0.13 meV per atom in nine of ten, but about one magnetic run in fifty ended in another state."}, "notes": ["A learned potential took the relaxation's first steps, and DFT finished it. No distortion of lower symmetry was looked for, except any that an order of spins or orbitals brings, so the crystal may be unstable against one.", "The hull is built from a list of measured and predicted phases of these elements, in the same method. Most of those were relaxed by a learned potential and then loosely by DFT, which in a few left the potential's cell as it was.", "In our tests the cohesive energies of 22 transition metals missed by 0.4 eV per atom on average, and a compound carries its elements' errors in proportion.", "The states at the Fermi level are averaged over about 0.1 eV.", "A label such as Si1 counts that element's sites, in the structure's order.", "The formation energy is relative to bcc Ba, fcc Ca, fcc Cu and diamond Si.", "Our list of phases has no other structure of this formula, so none was compared."], "structure": {"cell": {"a": 8.248, "b": 9.486, "c": 14.075}, "sites": [["Ba", "8h", 0, 0.2472, 0], ["Ca", "8f", 0.25, 0.25, 0.25], ["Cu", "8i", 0, 0, 0.3323], ["Si", "8i", 0, 0, 0.171], ["Si", "16n", 0.2488, 0, 0.413]], "relaxed_in": "r²SCAN", "before_relaxation": {"source": "a calculated one from the Open Quantum Materials Database", "space_group": "Fmmm", "cell": {"a": 8.279, "b": 9.443, "c": 14.136}, "sites": [["Ba", "8h", 0, 0.2469, 0], ["Ca", "8f", 0.25, 0.25, 0.25], ["Cu", "8i", 0, 0, 0.3317], ["Si", "8i", 0, 0, 0.1699], ["Si", "16n", 0.2489, 0, 0.4133]]}}, "values": {"formation_energy_eV_per_atom": -0.506, "energy_above_hull_meV_per_atom": 28, "cohesive_energy_eV_per_atom": 4.18, "band_gap_eV": 0.0, "states_at_fermi_level_per_eV_per_atom": 0.16, "unenhanced_sommerfeld_coefficient_mJ_per_K2_per_mol_of_atoms": 0.37, "density_g_per_cm3": 3.92, "volume_Å3_per_atom": 22.94, "magnetic_order": "none", "dimensions_of_bonding": 3, "is_polar": false, "nearest_neighbours_Å": {"Cu–Si": 2.27, "Ca–Si": 3.3, "Ba–Si": 3.36}, "neighbours": {"Ba": "10 Si (6 at 3.36 and 4 at 3.39 Å), 2 Cu at 3.36 Å, 4 Ca at 4.08 Å and 2 Ba at 4.12 Å", "Ca": "8 Si (4 at 3.30 and 4 at 3.33 Å), 4 Cu at 3.35 Å and 4 Ba at 4.08 Å", "Cu": "3 Si (1 at 2.27 and 2 at 2.35 Å), 4 Ca at 3.35 Å and 2 Ba at 3.36 Å", "Si1": "1 Cu at 2.27 Å, 2 Si at 2.39 Å, 4 Ca at 3.33 Å and 2 Ba at 3.36 Å", "Si2": "1 Cu at 2.35 Å, 2 Si at 2.39 and 2.45 Å, 2 Ca at 3.30 Å and 4 Ba (2 at 3.36 and 2 at 3.39 Å)"}, "lowest_mixture_of_other_formulas": [{"formula": "Ba2CuSi3", "space_group": "Fddd", "share_of_atoms": 0.5, "formation_energy_eV_per_atom": -0.499, "structure_is_by_analogy": true}, {"formula": "Ca2CuSi3", "space_group": "Fmmm", "share_of_atoms": 0.5, "formation_energy_eV_per_atom": -0.568, "structure_is_by_analogy": true}], "energy_above_that_mixture_meV_per_atom": 28}, "notes_on_the_results": {"notes": ["No moments survive from a start with parallel spins.", "It has no gap, as the valence and conduction bands overlap, by at least 0.64 eV."]}, "run_times": {"relaxation_and_ground_state": ["The learned potential PET-MAD, first guess at the structure, which DFT may not use (12 atoms): 12 s on 4 vCPUs (Intel Xeon).", "r²SCAN single point, 2 runs (12 atoms): 13 s (45 k-points, spin-polarised) and 14 s (147 k-points, light settings) on 4 vCPUs (AMD EPYC).", "r²SCAN single point, 2 runs (12 atoms): 9 s (147 k-points, spin-polarised, light settings) and 12 s (360 k-points) on 16 vCPUs (AMD EPYC).", "r²SCAN relaxation (12 atoms, 144 k-points, 6 steps): 13 s on 16 vCPUs (AMD EPYC).", "r²SCAN single point with band energies, 3 runs (12 atoms, 189 k-points): from 10 s (bands at 50 k-points) to 30 s (bands at 452 k-points) on 16 vCPUs (AMD EPYC), summing to 54 s.", "r²SCAN single point with band energies (12 atoms, 189 k-points, bands at 25 k-points): 23 s on 4 vCPUs (AMD EPYC).", "Together these used 28 vCPU-minutes."]}}